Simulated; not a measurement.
{"material": "HfO2 with Sc on 12.5% of the cation sites and W on 6.25% of the cation sites, stress-free", "wanted": "its permittivity, stiffness and piezoelectric constants", "series": ["Fluorite oxides with 4 Sc on cation sites and 2 W on cation sites, in a cell of 32 formula units, stress-free: the host changes", "HfO2 with 4 X on cation sites and 2 W on cation sites, in a cell of 32 formula units, stress-free: the element X changes", "HfO2 with 2n Sc on cation sites and n W on cation sites, in a cell of 32 formula units, stress-free: the number n changes"], "method": "Plane-wave PAW DFT in our DFT code, at 0 K, in a neutral periodic cell of 32 formula units, Hf26Sc4W2O64, with a smooth cutoff centred at 570 eV (510 in HSE06). Structures were searched with the learned potential PET-MAD, and relaxed on the forces of r²SCAN+rVV10. The cations are in one fixed quasi-random arrangement. The search for the tetragonal phase leans against forms in which Hf and Zr lose their eighth bond, so such a form can lie lower. The cell's edges are relaxed and its angles held, but for the monoclinic one. Values in r²SCAN, PBEsol, LDA and HSE06 are each relaxed again in that functional, on its own lattice. Gaps are between the last filled and the first empty level on four k-points that include Γ, after a search for lower electronic states. Optical permittivities and Born charges are by perturbation theory, on k-points that our DFT code refines. The ions' harmonic response, the stiffness and the Berry phases are by finite differences on the k-point (¼, ¼, ¼), and in HSE06 on those four points.", "definitions": "Permittivities are relative and at fixed strain, stiffnesses are at fixed field, and piezoelectric constants are the proper ones. All are those of one domain, with no part from moving walls, hopping defects or a change of phase. Axes 1, 2 and 3 are x, y and z, which lie along or near each cell's a, b and c. In the polar phase a is the long axis, and c points along the polarisation as counted from the fluorite structure. The tetragonal phase has a cell like the fluorite's, and its fourfold axis is that of its largest shift, which is usually a. d33f is along c, with the plane across it clamped. A mean is a third of the trace. The effective polar frequency is that at which one vibration with all the Born charges' strength would give the ions' part of the permittivity. The shifts are means along axis 3, for a field or a strain along it, and linearity is tested only there. Coordinations are Hoppe's effective ones.", "known_errors": ["Mean errors of r²SCAN+rVV10 against measurements at room temperature, with marks that were set beforehand: monoclinic and polar fluorites' static permittivity, 17% on 4 values (mark 25%); bulk yttria-stabilised zirconia's static permittivity, 21% on 4 values (mark 20%) and 44% on 1 change with doping, which misses; doped tetragonal and cubic films' static permittivity, 41% on 6 values (mark 25%), which misses; yttria-stabilised zirconia's optical permittivity, 9% on 1 value (mark 10%).", "For HfO2 and its alloys alone, the sizes were off by these amounts: static permittivity −31 to +145% (8 values).", "For ZrO2 and its alloys alone, the sizes were off by these amounts: static permittivity −11 to +27% (6 values); optical permittivity +9% (1 value).", "Laboratories differ by up to about half on these permittivities. Stiffnesses, piezoelectric constants, strained films and uncompensated vacancies weren't checked against measurements.", "Against denser k-meshes, in one or two doped cells, the semilocal permittivities, stiffnesses and e33 moved by 0.2% at most, and the shears' e by under 2%, but the one k-point splits tetragonal HfO2's two equal principal values by up to 6%.", "In 16 polar cells VASP, along our DFT code's patterns of shifts, differed on average by 2.9% in the ions' part of ε33, 3.7% in e33 and 0.6% in C33.", "In 3 doped hafnias, the standard deviation between two or three quasi-random arrangements was 0 to 2% in the monoclinic phase's mean static permittivity, 1 to 5% in the polar one's, 18 to 39% in the tetragonal one's and 7 to 43% in e33.", "In 5 doped zirconias, the standard deviation between two or three quasi-random arrangements was 0 to 1% in the monoclinic phase's mean static permittivity, 1 to 10% in the polar one's, 2 to 7% in the tetragonal one's and 3 to 32% in e33."], "doubts": ["Some of these results are doubtful; see the notes after them."], "phases": {"polar orthorhombic (Pca2₁)": {"mean_static_permittivity": {"r²SCAN+rVV10": 22.5, "r²SCAN": 23.3, "PBEsol": 24.0, "LDA": 22.6, "HSE06": 22.6}, "static_permittivity_11_22_33": {"r²SCAN+rVV10": [19.3, 24.7, 23.4], "r²SCAN": [19.7, 25.8, 24.4], "PBEsol": [20.7, 26.7, 24.5], "LDA": [19.9, 25.2, 22.8], "HSE06": [18.9, 25.0, 24.0]}, "mean_optical_permittivity": {"r²SCAN+rVV10": 4.88, "r²SCAN": 4.84, "PBEsol": 5.31, "LDA": 5.36, "HSE06": 4.5}, "e33_C_per_m2": {"r²SCAN+rVV10": -1.59, "r²SCAN": -1.55, "PBEsol": -1.53, "LDA": -1.6, "HSE06": -1.61}, "e31_C_per_m2": {"r²SCAN+rVV10": -2.2, "r²SCAN": -2.59, "PBEsol": -2.17, "LDA": -1.74, "HSE06": -2.73}, "e32_C_per_m2": {"r²SCAN+rVV10": -1.68, "r²SCAN": -1.73, "PBEsol": -1.64, "LDA": -1.55, "HSE06": -1.7}, "e15_C_per_m2": {"r²SCAN+rVV10": -0.38, "r²SCAN": -0.47, "PBEsol": -0.38, "LDA": -0.27, "HSE06": -0.52}, "e24_C_per_m2": {"r²SCAN+rVV10": 0.58, "r²SCAN": 0.53, "PBEsol": 0.62, "LDA": 0.67, "HSE06": 0.4}, "d33_pm_per_V": {"r²SCAN+rVV10": -2.2, "r²SCAN": -1.9, "PBEsol": -2.1, "LDA": -2.6, "HSE06": -2.2}, "d31_pm_per_V": {"r²SCAN+rVV10": -5.0, "r²SCAN": -7.1, "PBEsol": -5.1, "LDA": -3.0, "HSE06": -8.2}, "d32_pm_per_V": {"r²SCAN+rVV10": -2.0, "r²SCAN": -1.8, "PBEsol": -2.1, "LDA": -2.0, "HSE06": -1.5}, "d15_pm_per_V": {"r²SCAN+rVV10": -4.4, "r²SCAN": -6.1, "PBEsol": -4.7, "LDA": -3.0, "HSE06": -7.2}, "d24_pm_per_V": {"r²SCAN+rVV10": 6.2, "r²SCAN": 5.8, "PBEsol": 7.2, "LDA": 7.4, "HSE06": 4.4}, "d33f_pm_per_V": {"r²SCAN+rVV10": -4.11, "r²SCAN": -4.03, "PBEsol": -4.13, "LDA": -4.14, "HSE06": -4.17}, "C11_C22_C33_GPa": {"r²SCAN+rVV10": [350, 386, 387], "r²SCAN": [314, 381, 386], "PBEsol": [334, 368, 370], "LDA": [385, 392, 386], "HSE06": [297, 383, 388]}, "C23_C13_C12_GPa": {"r²SCAN+rVV10": [122, 96, 128], "r²SCAN": [119, 83, 113], "PBEsol": [119, 96, 125], "LDA": [130, 117, 150], "HSE06": [118, 74, 107]}, "C44_C55_C66_GPa": {"r²SCAN+rVV10": [93, 87, 126], "r²SCAN": [90, 77, 119], "PBEsol": [85, 80, 119], "LDA": [91, 92, 131], "HSE06": [91, 73, 116]}, "Hill_bulk_and_shear_moduli_GPa": {"r²SCAN+rVV10": [201, 111], "r²SCAN": [189, 106], "PBEsol": [194, 104], "LDA": [217, 112], "HSE06": [183, 104]}, "gap_eV": {"r²SCAN+rVV10": 2.65, "r²SCAN": 2.69, "PBEsol": 2.3, "LDA": 2.25, "HSE06": 3.87}, "lattice_constants_A": {"r²SCAN+rVV10": [5.231, 5.003, 5.035], "r²SCAN": [5.252, 5.016, 5.051], "PBEsol": [5.227, 5.002, 5.033], "LDA": [5.176, 4.96, 4.987], "HSE06": [5.254, 5.019, 5.053]}, "what_explains_them_in_r²SCAN+rVV10": {"volume_per_cation_site_A3": 32.94, "density_g_per_cm3": 9.786, "by_element": {"Sc": {"coordination": 6.5, "bond_A": 2.15, "bader_charge_e": 2.14, "mean_born_charge_e": 4.05, "shift_against_O_pm_per_MV_per_cm": 0.85, "shift_against_O_pm_per_percent_of_strain": -1.32}, "Hf": {"coordination": 6.7, "bond_A": 2.125, "bader_charge_e": 2.73, "mean_born_charge_e": 5.23, "shift_against_O_pm_per_MV_per_cm": 0.73, "shift_against_O_pm_per_percent_of_strain": -1.06}, "W": {"coordination": 5.9, "bond_A": 1.946, "bader_charge_e": 3.13, "mean_born_charge_e": 6.63, "shift_against_O_pm_per_MV_per_cm": 0.66, "shift_against_O_pm_per_percent_of_strain": -1.17}, "O": {"coordination": 3.3, "bond_A": 2.108, "bader_charge_e": -1.34, "mean_born_charge_e": -2.59}}, "largest_shear_stress_that_the_held_shape_leaves_GPa": 0.2, "anions'_mean_polar_shift_A": 0.272, "effective_polar_frequency_per_cm": 306, "ions'_part_of_the_permittivity_33": {"linear": 18.5, "between fields of ±1 MV/cm": 18.6}, "with_the_ions_clamped": {"e33_C_per_m2": 0.61, "C33_GPa": 455}, "ions'_part_of_e33_C_per_m2": {"linear": -2.2, "between strains of ±0.5%": -2.2}}}, "tetragonal (P4₂/nmc)": {"mean_static_permittivity": {"r²SCAN+rVV10": 32.0, "r²SCAN": 36.6, "PBEsol": 40.3, "LDA": 31.0, "HSE06": 33.0}, "static_permittivity's_principal_values": {"r²SCAN+rVV10": [21.9, 36.2, 38.0], "r²SCAN": [22.7, 40.2, 46.8], "PBEsol": [25.4, 44.7, 50.8], "LDA": [22.8, 33.2, 37.1], "HSE06": [22.4, 35.9, 40.7]}, "mean_optical_permittivity": {"r²SCAN+rVV10": 4.84, "r²SCAN": 4.8, "PBEsol": 5.26, "LDA": 5.31, "HSE06": 4.48}, "Hill_bulk_and_shear_moduli_GPa": {"r²SCAN+rVV10": [217, 71]}, "gap_eV": {"r²SCAN+rVV10": 3.36, "r²SCAN": 3.42, "PBEsol": 3.03, "LDA": 2.96, "HSE06": 4.58}, "lattice_constants_A": {"r²SCAN+rVV10": [5.176, 5.065, 5.041], "r²SCAN": [5.226, 5.08, 5.051], "PBEsol": [5.191, 5.067, 5.04], "LDA": [5.101, 5.026, 5.002], "HSE06": [5.222, 5.081, 5.051]}, "share_of_Hf_and_Zr_with_eight_bonds_of_those_that_vacancies_allow": {"r²SCAN+rVV10": 0.42, "r²SCAN": 0.35, "PBEsol": 0.38, "LDA": 0.46, "HSE06": 0.35}, "what_explains_them_in_r²SCAN+rVV10": {"volume_per_cation_site_A3": 33.04, "density_g_per_cm3": 9.756, "by_element": {"Sc": {"coordination": 6.8, "bond_A": 2.177, "bader_charge_e": 2.14, "mean_born_charge_e": 4.02, "shift_against_O_pm_per_MV_per_cm": 1.47}, "Hf": {"coordination": 6.7, "bond_A": 2.134, "bader_charge_e": 2.74, "mean_born_charge_e": 5.29, "shift_against_O_pm_per_MV_per_cm": 1.2}, "W": {"coordination": 5.1, "bond_A": 1.875, "bader_charge_e": 3.14, "mean_born_charge_e": 6.63, "shift_against_O_pm_per_MV_per_cm": 1.18}, "O": {"coordination": 3.2, "bond_A": 2.11, "bader_charge_e": -1.34, "mean_born_charge_e": -2.61}}, "largest_shear_stress_that_the_held_shape_leaves_GPa": 1.4, "anions'_mean_tetragonal_shift_along_a_b_c_A": [0.27, 0.06, 0.0], "effective_polar_frequency_per_cm": 246, "ions'_part_of_the_permittivity_33": {"linear": 31.7, "between fields of ±1 MV/cm": 32.0}}}, "monoclinic (P2₁/c)": {"mean_static_permittivity": {"r²SCAN+rVV10": 18.5, "r²SCAN": 18.9, "PBEsol": 19.5, "LDA": 18.6, "HSE06": 18.3}, "static_permittivity's_principal_values": {"r²SCAN+rVV10": [14.9, 19.2, 21.2], "r²SCAN": [15.3, 19.6, 21.8], "PBEsol": [15.8, 20.2, 22.5], "LDA": [15.0, 19.2, 21.4], "HSE06": [14.9, 18.8, 21.1]}, "mean_optical_permittivity": {"r²SCAN+rVV10": 4.75, "r²SCAN": 4.7, "PBEsol": 5.15, "LDA": 5.19, "HSE06": 4.37}, "Hill_bulk_and_shear_moduli_GPa": {"r²SCAN+rVV10": [180, 99]}, "gap_eV": {"r²SCAN+rVV10": 2.71, "r²SCAN": 2.68, "PBEsol": 2.33, "LDA": 2.34, "HSE06": 3.82}, "lattice_constants_A": {"r²SCAN+rVV10": [5.239, 5.073, 5.168], "r²SCAN": [5.278, 5.097, 5.165], "PBEsol": [5.25, 5.079, 5.161], "LDA": [5.191, 5.031, 5.125], "HSE06": [5.289, 5.109, 5.155]}, "what_explains_them_in_r²SCAN+rVV10": {"angles_deg": [90.0, 90.0, 99.2], "volume_per_cation_site_A3": 33.9, "density_g_per_cm3": 9.51, "by_element": {"Sc": {"coordination": 6.6, "bond_A": 2.145, "bader_charge_e": 2.13, "mean_born_charge_e": 3.98, "shift_against_O_pm_per_MV_per_cm": 0.57}, "Hf": {"coordination": 6.7, "bond_A": 2.121, "bader_charge_e": 2.72, "mean_born_charge_e": 5.18, "shift_against_O_pm_per_MV_per_cm": 0.51}, "W": {"coordination": 6.2, "bond_A": 1.967, "bader_charge_e": 3.13, "mean_born_charge_e": 6.63, "shift_against_O_pm_per_MV_per_cm": 0.5}, "O": {"coordination": 3.4, "bond_A": 2.111, "bader_charge_e": -1.34, "mean_born_charge_e": -2.56}}, "largest_shear_stress_that_the_held_shape_leaves_GPa": 0.5, "effective_polar_frequency_per_cm": 342, "ions'_part_of_the_permittivity_33": {"linear": 14.4, "between fields of ±1 MV/cm": 14.4}}}}, "changes": {"from": "HfO2, stress-free", "the polar phase's mean static permittivity": {"r²SCAN+rVV10": 1.6, "r²SCAN": 1.7, "PBEsol": 1.7, "LDA": 1.5, "HSE06": 1.8, "methods_agree_on_the_sign": "yes"}, "the polar phase's e33, in C/m²": {"r²SCAN+rVV10": -0.19, "r²SCAN": -0.28, "PBEsol": -0.19, "LDA": -0.13, "HSE06": -0.31, "methods_agree_on_the_sign": "yes"}, "the polar phase's d33 with its plane clamped, in pm/V": {"r²SCAN+rVV10": -0.69, "r²SCAN": -0.93, "PBEsol": -0.71, "LDA": -0.5, "HSE06": -1.06, "methods_agree_on_the_sign": "yes"}, "the tetragonal phase's mean static permittivity": {"r²SCAN+rVV10": -47.6, "r²SCAN": -85.5, "PBEsol": -45.1, "LDA": -25.2, "HSE06": -48.3, "methods_agree_on_the_sign": "yes"}, "the monoclinic phase's mean static permittivity": {"r²SCAN+rVV10": 1.2, "r²SCAN": 1.3, "PBEsol": 1.3, "LDA": 1.1, "HSE06": 1.3, "methods_agree_on_the_sign": "yes"}}, "r²SCAN+rVV10_structure_of_the_polar_phase": {"cell_A": [[10.463, 0.0, 0.0], [0.0, 10.005, 0.0], [0.0, 0.0, 10.07]], "fractional_positions": {"Sc": "0.9850 0.9927 0.0016; 0.4773 0.4905 0.4938; 0.5156 0.2608 0.2537; 0.2639 0.4903 0.7421", "Hf": "0.9862 0.9907 0.4994; 0.0201 0.7593 0.7516; 0.0139 0.7598 0.2488; 0.9842 0.4896 0.0023; 0.9865 0.4885 0.4998; 0.0197 0.2569 0.7483; 0.0185 0.2552 0.2480; 0.7730 0.9951 0.7496; 0.7666 0.9930 0.2498; 0.7384 0.7588 0.0063; 0.7363 0.7603 0.5002; 0.7632 0.4881 0.2544; 0.7297 0.2537 0.0058; 0.7328 0.2594 0.4972; 0.4809 0.9935 0.0002; 0.4855 0.0001 0.4932; 0.5154 0.7583 0.2492; 0.4835 0.4880 0.0098; 0.5133 0.2622 0.7533; 0.2641 0.9932 0.7516; 0.2654 0.9905 0.2494; 0.2310 0.7581 0.9985; 0.2314 0.7516 0.4953; 0.2677 0.4887 0.2515; 0.2335 0.2620 0.0002; 0.2383 0.2603 0.5015", "W": "0.7665 0.4889 0.7526; 0.5126 0.7616 0.7412", "O": "0.8629 0.8504 0.8725; 0.8861 0.8546 0.6243; 0.8660 0.8556 0.3767; 0.8785 0.8507 0.1270; 0.9272 0.5812 0.8099; 0.8078 0.5848 0.5826; 0.9291 0.5911 0.3250; 0.8158 0.5883 0.0699; 0.8532 0.3626 0.8698; 0.8826 0.3599 0.6301; 0.8694 0.3529 0.3764; 0.8822 0.3539 0.1237; 0.9333 0.0930 0.8191; 0.8176 0.0898 0.5710; 0.9344 0.0884 0.3210; 0.8167 0.0910 0.0739; 0.6057 0.8707 0.8672; 0.6358 0.8932 0.6286; 0.6175 0.8921 0.3767; 0.6327 0.8987 0.1206; 0.6915 0.6456 0.8095; 0.5623 0.6675 0.5862; 0.6819 0.6590 0.3261; 0.5703 0.6598 0.0706; 0.6214 0.4062 0.8733; 0.6467 0.3977 0.6380; 0.6219 0.3973 0.3823; 0.6309 0.3956 0.1269; 0.6804 0.1560 0.8250; 0.5669 0.1648 0.5727; 0.6830 0.1574 0.3246; 0.5640 0.1620 0.0651; 0.3672 0.8525 0.8699; 0.3944 0.8527 0.6316; 0.3659 0.8538 0.3785; 0.3837 0.8547 0.1240; 0.4481 0.6142 0.8177; 0.3165 0.5922 0.5682; 0.4321 0.5914 0.3139; 0.3182 0.5905 0.0668; 0.3726 0.3649 0.8769; 0.3854 0.3514 0.6260; 0.3647 0.3573 0.3769; 0.3792 0.3538 0.1270; 0.4345 0.0891 0.8182; 0.3161 0.0837 0.5680; 0.4334 0.0871 0.3187; 0.3152 0.0868 0.0648; 0.1181 0.8971 0.8740; 0.1378 0.8901 0.6248; 0.1151 0.8945 0.3742; 0.1343 0.8898 0.1270; 0.1803 0.6571 0.8213; 0.0610 0.6600 0.5684; 0.1797 0.6581 0.3186; 0.0628 0.6597 0.0671; 0.1090 0.3890 0.8777; 0.1328 0.3941 0.6238; 0.1169 0.3936 0.3754; 0.1314 0.3992 0.1255; 0.1888 0.1641 0.8164; 0.0679 0.1591 0.5706; 0.1849 0.1598 0.3203; 0.0703 0.1618 0.0710"}}, "notes_on_the_results": {"doubts": ["In every method the tetragonal cell has distorted with the cell's own period, and only 35 to 46% of the Hf and Zr that could have eight bonds keep them. That can halve its permittivity.", "The tetragonal phase's atoms moved further after its cell was relaxed, which leaves a stress of 0.8 GPa in r²SCAN+rVV10."]}, "run_times": ["one phase's search with PET-MAD, and its r²SCAN+rVV10 relaxations in our DFT code, 6 runs (96 atoms): 164 to 852 s each on 8 vCPUs (AMD EPYC, Intel Xeon).", "r²SCAN+rVV10 relaxations and responses to fields and strains, for 3 phases, in our DFT code (96 atoms): 3,236 s on 16 vCPUs (AMD EPYC).", "the phases relaxed again in r²SCAN, in our DFT code, with steps from PET-MAD (96 atoms): 354 s on 8 vCPUs (Intel Xeon).", "r²SCAN relaxations and responses to fields and strains, for 3 phases, in our DFT code (96 atoms): 2,186 s on 16 vCPUs (AMD EPYC).", "the phases relaxed again in PBEsol, in our DFT code, with steps from PET-MAD (96 atoms): 265 s on 8 vCPUs (Intel Xeon).", "PBEsol relaxations and responses to fields and strains, for 3 phases, in our DFT code (96 atoms): 2,470 s on 16 vCPUs (Intel Xeon).", "the phases relaxed again in LDA, in our DFT code, with steps from PET-MAD (96 atoms): 281 s on 8 vCPUs (AMD EPYC).", "LDA relaxations and responses to fields and strains, for 3 phases, in our DFT code (96 atoms): 1,410 s on 16 vCPUs (AMD EPYC).", "HSE06 relaxations and responses to fields and strains, for 3 phases, in our DFT code (96 atoms): 527 s on one H100."]}